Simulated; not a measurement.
{"material": "amorphous Ni₄₈Mo₂₂Si₂₁P₉", "family": "amorphous metals", "design": {"base": "Ni", "second": "Si", "second_percent": 21, "third": "Mo", "third_percent": 22, "fourth": "P", "fourth_percent": 9}, "nominal_atomic_percent": {"Mo": 22.0, "Ni": 48.0, "P": 9.0, "Si": 21.0}, "method": "One cell of this glass, which learned potentials quenched from the melt and DFT then relaxed. One cell's values scatter about the glass's. So fast a quench leaves more disorder than a real glass has, and the composition may really crystallise or unmix. VASP then calculated the cells in r²SCAN at one k-point, without spin. A cell counts as relaxed if no force is over 0.15 eV/Å. For the moduli, our DFT code relaxed the atoms of this cell further, to a tolerance of 0.01 eV/Å, in r²SCAN at one k-point, at VASP's volume and with spin treated as in VASP. No atom moved by more than 0.06 Å. Our DFT code then relaxed the atoms again under each of six strains, at ±1%. A cell gives no moduli if an atom then moves by over 0.15 Å. One k-point is coarse for a metal, so a finer mesh could move the moduli either way. The moduli are Voigt's averages, an upper bound. Neighbours are counted within the mean of their solid-angle shells (but within 0.4 Å of the sum of their covalent radii for a pair of B or P with B, Si, P or Ge), and their means are over the atoms. The mean bond length averages each kind of bond's median. The formation energy is from the elements' crystals and molecules, whose runs had their own cutoff and k-meshes, with no correction.", "check_against_measurements": {"summary": "Against measurements on amorphous metals, this method's mean error, and its root-mean-square error in a change, were: density 3% high and 9% (31 cases); Young's modulus 9% low and 17% (58 cases, and 2 with no value). Over amorphous materials of all sorts, they were 1% high and 2% for 50 bond lengths, and 1% high and 13% for 53 coordination numbers. No formation energy or thermal conductivity was compared. Magnetisations were compared almost only for alloys rich in Fe, Co and Ni. The spins start parallel, so a dilute alloy can keep a moment here and really be no ferromagnet, as Co₄₅Y₅₅ did, with 0.12 T. Moduli for which DFT relaxed the atoms under strain, as here, weren't compared with measurements. In those that were, a learned potential proposed how the atoms shift, which relaxes them less fully, and so gives stiffer values. So this record's method is probably further below measured moduli, on average, than that comparison shows.", "properties": {"density": {"bar": "missed, with an error in a change of 9%, against a bar of 5.5% and 80% for predicting no change", "least_change_taken_as_resolved": "10%"}, "Young's modulus": {"bar": "unchecked", "least_change_taken_as_resolved": "22%"}}}, "atoms_in_the_cell": {"Mo": 22, "Ni": 47, "P": 8, "Si": 21}, "density_g_per_cm3": 7.928, "youngs_modulus_gpa": 149.678, "mean_coordination": 11.796, "mean_bond_length_angstrom": 2.574, "formation_energy_ev_per_atom": -0.304, "bulk_modulus_gpa": 210.28, "shear_modulus_gpa": 54.177, "failures": [], "structure_from_the_learned_potential": {"cubic_cell_side_angstrom": 10.604, "positions_angstrom": {"Mo": [[7.527, 4.16, 0.288], [5.13, 7.908, 5.705], [10.395, 2.301, 4.054], [8.108, 9.301, 9.1], [0.863, 9.383, 7.552], [5.445, 9.188, 8.341], [1.621, 5.571, 10.386], [5.623, 3.813, 8.737], [7.226, 6.62, 9.162], [3.315, 5.119, 8.658], [3.555, 2.252, 6.686], [4.049, 5.802, 4.49], [5.111, 0.101, 6.1], [3.053, 8.043, 3.783], [6.452, 5.693, 6.829], [8.739, 0.494, 2.98], [2.048, 0.491, 5.316], [6.495, 2.734, 6.593], [10.086, 0.236, 5.835], [7.636, 0.226, 7.095], [7.334, 9.627, 4.8], [2.008, 8.008, 9.345]], "Ni": [[6.487, 6.772, 1.255], [5.357, 2.279, 0.011], [2.601, 7.121, 6.69], [9.89, 6.616, 4.601], [2.428, 3.032, 4.325], [1.004, 3.779, 8.221], [1.563, 9.568, 1.041], [4.087, 6.197, 1.844], [0.963, 8.518, 5.218], [3.204, 10.582, 7.922], [10.462, 9.619, 9.918], [9.272, 8.494, 6.493], [9.716, 5.454, 9.483], [7.614, 7.03, 4.895], [8.244, 5.476, 2.815], [1.714, 5.761, 2.561], [3.011, 10.367, 2.773], [10.15, 4.871, 1.196], [8.438, 7.902, 2.516], [4.963, 3.342, 4.436], [1.116, 1.322, 7.819], [8.68, 0.6, 0.289], [9.409, 2.52, 7.036], [9.778, 2.89, 9.8], [0.57, 10.328, 3.335], [5.037, 9.704, 3.744], [0.344, 1.2, 1.079], [3.837, 9.866, 10.236], [4.724, 2.356, 2.251], [0.581, 7.916, 2.82], [5.826, 4.49, 2.28], [1.36, 3.421, 1.967], [8.4, 4.27, 5.358], [9.146, 6.056, 7.134], [0.078, 4.612, 5.816], [4.549, 8.61, 1.637], [7.783, 3.112, 3.125], [4.438, 7.327, 10.137], [6.315, 0.135, 10.301], [10.456, 7.419, 0.487], [6.326, 1.192, 3.768], [7.537, 2.015, 9.06], [2.411, 4.676, 6.312], [6.83, 9.752, 1.921], [2.828, 1.402, 0.875], [3.5, 3.821, 0.444], [3.247, 2.225, 9.117]], "P": [[1.051, 2.712, 6.169], [8.586, 6.332, 0.768], [7.231, 8.119, 6.976], [4.553, 4.338, 6.41], [3.091, 9.173, 6.244], [6.284, 8.561, 0.002], [4.542, 7.0, 7.922], [1.749, 1.472, 2.839]], "Si": [[4.822, 0.267, 1.503], [6.981, 1.718, 1.469], [10.327, 4.729, 3.452], [1.477, 6.222, 4.823], [5.955, 7.62, 3.287], [9.848, 9.476, 1.475], [6.593, 4.998, 4.315], [8.202, 4.167, 8.236], [0.877, 5.983, 7.747], [9.938, 7.604, 8.762], [5.318, 1.183, 8.469], [8.144, 1.786, 5.071], [3.449, 4.2, 2.646], [5.219, 5.251, 0.074], [9.592, 8.856, 4.19], [9.342, 2.722, 1.487], [4.108, 1.294, 4.167], [1.41, 2.92, 10.287], [9.65, 0.813, 8.681], [1.82, 0.218, 9.743], [2.426, 7.574, 1.25]]}}, "structure_relaxed_by_dft": {"cubic_cell_side_angstrom": 10.613, "positions_angstrom": {"Mo": [[7.563, 4.171, 0.269], [5.067, 7.915, 5.721], [10.394, 2.246, 4.039], [8.168, 9.3, 9.12], [0.843, 9.343, 7.56], [5.529, 9.252, 8.343], [1.5, 5.505, 10.34], [5.649, 3.835, 8.715], [7.255, 6.596, 9.162], [3.346, 5.173, 8.697], [3.53, 2.253, 6.691], [4.062, 5.822, 4.532], [5.113, 0.106, 6.111], [3.019, 8.047, 3.761], [6.409, 5.716, 6.823], [8.724, 0.443, 2.971], [2.05, 0.509, 5.329], [6.504, 2.738, 6.592], [10.093, 0.234, 5.83], [7.652, 0.211, 7.077], [7.347, 9.645, 4.756], [2.088, 7.924, 9.338]], "Ni": [[6.518, 6.778, 1.244], [5.417, 2.347, 0.021], [2.474, 7.161, 6.682], [9.875, 6.581, 4.613], [2.397, 3.089, 4.361], [1.173, 3.709, 8.219], [1.669, 9.501, 1.031], [4.175, 6.247, 1.944], [0.946, 8.497, 5.211], [3.198, 10.539, 7.868], [10.564, 9.726, 9.885], [9.254, 8.533, 6.511], [9.685, 5.464, 9.493], [7.583, 7.057, 4.878], [8.245, 5.507, 2.833], [1.745, 5.679, 2.573], [3.006, 10.43, 2.799], [10.139, 4.891, 1.221], [8.469, 7.954, 2.483], [4.936, 3.354, 4.489], [1.095, 1.275, 7.896], [8.727, 0.666, 0.267], [9.385, 2.504, 7.025], [9.83, 2.92, 9.787], [0.569, 10.3, 3.32], [5.001, 9.724, 3.764], [0.378, 1.159, 1.104], [3.948, 9.991, 10.204], [4.736, 2.369, 2.261], [0.579, 7.857, 2.805], [5.866, 4.467, 2.283], [1.337, 3.405, 1.938], [8.34, 4.324, 5.487], [9.133, 6.075, 7.125], [0.058, 4.545, 5.806], [4.368, 8.662, 1.607], [7.853, 3.117, 3.169], [4.608, 7.326, 10.162], [6.405, 0.183, 10.364], [10.429, 7.508, 0.444], [6.301, 1.204, 3.76], [7.569, 2.011, 9.031], [2.412, 4.708, 6.318], [6.741, 9.649, 1.937], [2.854, 1.414, 0.895], [3.482, 3.822, 0.46], [3.319, 2.213, 9.139]], "P": [[1.013, 2.657, 6.199], [8.624, 6.366, 0.817], [7.218, 8.086, 6.984], [4.525, 4.363, 6.468], [3.059, 9.175, 6.105], [6.344, 8.604, 10.61], [4.234, 7.26, 8.004], [1.734, 1.49, 2.862]], "Si": [[4.842, 0.283, 1.516], [7.016, 1.749, 1.5], [10.297, 4.677, 3.464], [1.448, 6.195, 4.806], [5.906, 7.674, 3.249], [9.926, 9.529, 1.431], [6.617, 4.994, 4.309], [8.223, 4.171, 8.188], [0.812, 5.891, 7.706], [9.973, 7.597, 8.753], [5.338, 1.185, 8.517], [8.132, 1.757, 5.054], [3.48, 4.194, 2.654], [5.225, 5.218, 0.122], [9.604, 8.829, 4.198], [9.391, 2.705, 1.493], [4.098, 1.332, 4.167], [1.441, 2.841, 10.295], [9.606, 0.823, 8.666], [1.924, 0.209, 9.766], [2.374, 7.432, 1.237]]}}, "run_times": ["tight r²SCAN relaxation in our DFT code, 6 runs (98 to 102 atoms): 27 to 55 s each on 16 vCPUs (AMD EPYC, Intel Xeon).", "r²SCAN relaxations in our DFT code at a strain of each sign, 28 runs (98 to 102 atoms): 40 to 113 s each on 16 vCPUs (AMD EPYC, Intel Xeon)."]}